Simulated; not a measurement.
{"material": "amorphous W₆₅Si₃₅", "family": "amorphous metals", "design": {"base": "W", "second": "Si", "second_percent": 35, "third": null, "third_percent": 0, "fourth": null, "fourth_percent": 0}, "nominal_atomic_percent": {"Si": 35.0, "W": 65.0}, "method": "One cell of this glass, which learned potentials quenched from the melt and DFT then relaxed. One cell's values scatter about the glass's. So fast a quench leaves more disorder than a real glass has, and the composition may really crystallise or unmix. VASP then calculated the cells in r²SCAN at one k-point, without spin. A cell counts as relaxed if no force is over 0.15 eV/Å. For the moduli, our DFT code relaxed the atoms of this cell further, to a tolerance of 0.01 eV/Å, in r²SCAN at one k-point, at VASP's volume and with spin treated as in VASP. Atoms moved by up to 0.77 Å, so the moduli are of a slightly different structure from the other values'. Our DFT code then relaxed the atoms again under each of six strains, at ±1%. A cell gives no moduli if an atom then moves by over 0.15 Å. One k-point is coarse for a metal, so a finer mesh could move the moduli either way. The moduli are Voigt's averages, an upper bound. Neighbours are counted within the mean of their solid-angle shells, and their means are over the atoms. The mean bond length averages each kind of bond's median. The formation energy is from the elements' crystals and molecules, whose runs had their own cutoff and k-meshes, with no correction.", "check_against_measurements": {"summary": "Against measurements on amorphous metals, this method's mean error, and its root-mean-square error in a change, were: density 3% high and 9% (31 cases); Young's modulus 9% low and 17% (58 cases, and 2 with no value). Over amorphous materials of all sorts, they were 1% high and 2% for 50 bond lengths, and 1% high and 13% for 53 coordination numbers. No formation energy or thermal conductivity was compared. Magnetisations were compared almost only for alloys rich in Fe, Co and Ni. The spins start parallel, so a dilute alloy can keep a moment here and really be no ferromagnet, as Co₄₅Y₅₅ did, with 0.12 T. Moduli for which DFT relaxed the atoms under strain, as here, weren't compared with measurements. In those that were, a learned potential proposed how the atoms shift, which relaxes them less fully, and so gives stiffer values. So this record's method is probably further below measured moduli, on average, than that comparison shows.", "properties": {"density": {"bar": "missed, with an error in a change of 9%, against a bar of 5.5% and 80% for predicting no change", "least_change_taken_as_resolved": "10%"}, "Young's modulus": {"bar": "unchecked", "least_change_taken_as_resolved": "22%"}}}, "atoms_in_the_cell": {"Si": 35, "W": 65}, "density_g_per_cm3": 14.269, "youngs_modulus_gpa": 214.237, "mean_coordination": 12.3, "mean_bond_length_angstrom": 2.772, "formation_energy_ev_per_atom": 0.115, "bulk_modulus_gpa": 240.028, "shear_modulus_gpa": 79.274, "failures": [], "structure_from_the_learned_potential": {"cubic_cell_side_angstrom": 11.453, "positions_angstrom": {"Si": [[2.379, 7.419, 6.491], [10.571, 10.838, 0.207], [10.562, 9.332, 3.788], [9.639, 4.291, 10.379], [7.294, 5.604, 3.252], [4.457, 0.421, 1.174], [0.764, 1.861, 1.249], [11.094, 6.245, 1.72], [9.347, 2.292, 2.413], [3.672, 7.651, 3.453], [7.122, 4.456, 9.351], [6.883, 7.648, 11.277], [8.839, 2.155, 9.087], [10.137, 5.768, 5.476], [9.501, 10.649, 6.541], [1.419, 6.494, 10.81], [1.559, 9.811, 3.134], [4.218, 3.236, 3.883], [0.662, 7.471, 8.349], [3.494, 7.723, 10.078], [3.912, 1.323, 8.679], [7.213, 6.627, 8.232], [2.229, 4.029, 10.19], [8.121, 0.072, 10.863], [5.264, 6.193, 5.068], [2.304, 8.57, 0.794], [4.36, 11.165, 5.015], [10.71, 2.053, 4.65], [6.584, 10.438, 3.209], [3.341, 4.351, 6.342], [8.766, 7.096, 1.058], [3.912, 5.173, 0.357], [9.886, 8.834, 8.573], [2.48, 5.236, 4.161], [6.799, 2.685, 5.373]], "W": [[8.117, 4.346, 6.967], [4.142, 9.93, 2.56], [0.018, 4.516, 3.656], [7.654, 11.151, 8.461], [1.738, 10.999, 0.892], [8.912, 9.085, 10.829], [6.814, 11.449, 5.825], [9.704, 6.294, 7.893], [2.692, 1.123, 3.153], [8.743, 9.643, 1.971], [2.535, 0.283, 6.718], [7.573, 8.887, 7.208], [1.651, 2.758, 5.091], [1.607, 0.126, 9.313], [2.908, 5.857, 8.471], [6.258, 9.995, 0.672], [4.731, 3.613, 9.959], [5.552, 8.875, 5.079], [11.425, 1.171, 7.118], [3.697, 10.21, 10.756], [9.443, 6.979, 3.435], [4.945, 7.636, 7.3], [5.676, 0.714, 10.391], [0.465, 9.921, 7.452], [8.219, 9.225, 4.675], [2.779, 1.714, 11.068], [1.053, 5.441, 6.3], [9.207, 4.611, 1.432], [6.51, 5.274, 0.669], [4.709, 5.386, 2.754], [4.593, 7.652, 0.894], [6.379, 2.199, 8.038], [4.827, 2.846, 1.161], [5.53, 4.813, 7.288], [2.865, 9.191, 8.271], [2.342, 3.582, 2.199], [2.094, 6.276, 1.825], [10.176, 11.389, 9.232], [6.902, 3.258, 2.711], [10.738, 3.661, 6.823], [0.437, 11.141, 5.012], [0.546, 9.235, 10.278], [2.055, 2.924, 7.926], [7.224, 0.873, 1.539], [7.381, 2.854, 11.187], [5.405, 6.234, 9.83], [5.555, 1.202, 3.58], [11.327, 8.661, 1.459], [8.848, 3.943, 4.375], [0.284, 4.999, 9.008], [5.83, 9.068, 9.524], [0.108, 2.422, 9.648], [10.982, 0.101, 2.517], [8.684, 0.421, 4.007], [9.859, 1.905, 0.085], [7.654, 6.65, 5.624], [0.88, 7.321, 4.08], [8.867, 1.669, 6.576], [4.444, 2.027, 6.146], [2.81, 9.374, 5.267], [10.485, 8.2, 6.098], [6.535, 7.896, 2.723], [4.981, 10.68, 7.565], [10.434, 6.863, 10.486], [0.361, 4.207, 0.443]]}}, "structure_relaxed_by_dft": {"cubic_cell_side_angstrom": 11.46, "positions_angstrom": {"Si": [[2.484, 7.428, 6.427], [10.54, 10.794, 0.209], [10.482, 9.352, 3.738], [9.637, 4.304, 10.278], [7.238, 5.642, 3.382], [4.468, 0.421, 1.203], [0.771, 1.927, 1.305], [11.073, 6.225, 1.678], [9.314, 2.299, 2.432], [3.663, 7.643, 3.449], [7.073, 4.43, 9.384], [6.848, 7.66, 11.335], [8.847, 2.086, 9.122], [10.235, 5.849, 5.482], [9.46, 10.672, 6.637], [1.41, 6.436, 10.793], [1.481, 9.856, 3.032], [4.17, 3.193, 3.887], [0.672, 7.488, 8.253], [3.407, 7.714, 10.114], [3.931, 1.408, 8.702], [7.234, 6.581, 8.299], [2.232, 4.047, 10.163], [8.146, 0.059, 10.948], [5.278, 6.116, 5.124], [2.249, 8.607, 0.773], [4.376, 11.133, 5.066], [10.701, 2.077, 4.602], [6.552, 10.466, 3.246], [3.492, 4.321, 6.151], [8.767, 7.091, 1.019], [3.907, 5.133, 0.411], [9.873, 8.855, 8.582], [2.497, 5.263, 4.067], [6.864, 2.654, 5.444]], "W": [[8.173, 4.294, 7.062], [4.117, 9.958, 2.62], [0.008, 4.533, 3.626], [7.69, 11.136, 8.559], [1.68, 11.045, 0.836], [8.87, 9.076, 10.8], [6.827, 11.429, 5.894], [9.701, 6.327, 7.91], [2.741, 1.15, 3.001], [8.675, 9.675, 1.905], [2.531, 0.294, 6.706], [7.552, 8.867, 7.264], [1.636, 2.669, 5.048], [1.687, 0.153, 9.288], [2.943, 5.874, 8.407], [6.196, 9.981, 0.723], [4.672, 3.635, 9.957], [5.525, 8.854, 5.134], [0.038, 1.181, 7.1], [3.696, 10.215, 10.749], [9.424, 7.005, 3.409], [5.002, 7.599, 7.408], [5.678, 0.701, 10.441], [0.436, 9.943, 7.448], [8.172, 9.251, 4.698], [2.816, 1.725, 11.111], [1.249, 5.353, 6.176], [9.17, 4.605, 1.409], [6.516, 5.291, 0.676], [4.733, 5.358, 2.806], [4.5, 7.632, 0.896], [6.422, 2.099, 8.14], [4.869, 2.831, 1.172], [5.574, 4.706, 7.267], [2.829, 9.124, 8.246], [2.378, 3.634, 2.143], [2.065, 6.306, 1.804], [10.257, 11.378, 9.267], [6.917, 3.294, 2.752], [10.835, 3.719, 6.733], [0.378, 11.063, 5.028], [0.58, 9.226, 10.268], [2.164, 2.997, 7.849], [7.23, 0.904, 1.57], [7.421, 2.906, 11.192], [5.389, 6.235, 9.867], [5.593, 1.236, 3.664], [11.309, 8.631, 1.479], [8.874, 3.981, 4.435], [0.317, 5.039, 8.888], [5.816, 9.086, 9.574], [0.145, 2.462, 9.562], [10.97, 0.127, 2.501], [8.739, 0.351, 4.028], [9.909, 1.926, 0.071], [7.637, 6.63, 5.697], [0.893, 7.371, 4.165], [8.935, 1.666, 6.602], [4.503, 2.006, 6.176], [2.623, 9.463, 5.168], [10.334, 8.287, 6.081], [6.525, 7.933, 2.685], [4.949, 10.723, 7.677], [10.461, 6.846, 10.492], [0.35, 4.213, 0.36]]}}, "run_times": ["tight r²SCAN relaxation in our DFT code, 5 runs (100 atoms): 29 to 67 s each on 16 vCPUs (AMD EPYC, Intel Xeon).", "r²SCAN relaxations in our DFT code at a strain of each sign, 27 runs (100 atoms): 33 to 111 s each on 16 vCPUs (AMD EPYC, Intel Xeon)."]}